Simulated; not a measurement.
{"material": "amorphous Hf₅₈Zr₄₂ oxide", "nominal_atomic_percent": {"Hf": 19.33, "O": 66.67, "Zr": 14.0}, "how_its_cells_were_made": "The learned potential PET-MAD-S 1.6 cooled 6 melts of about 100 atoms (starting temperature 4000 to 4500 K) at 88 to 99 K/ps, with its pressure corrected to DFT's, to 45% of their starting temperature, and then to 300 K in a few ps. VASP, in r²SCAN+rVV10 without spin, then relaxed each glass's atoms and volume at 0 K. Springs kept the hot anions from pairing. So fast a quench leaves more disorder than a real glass has, and the composition may really crystallise or unmix.", "cell": "Number 2 of 6. One cell's values scatter about the glass's.", "atoms_in_the_cell": {"Hf": 19, "O": 66, "Zr": 14}, "structure": {"method": "A learned potential's quench, last relaxed in r²SCAN+rVV10 by our DFT code.", "cubic_cell_side_angstrom": 10.705, "positions_angstrom": {"Hf": [[1.3, 8.89, 7.95], [7.92, 5.33, 5.89], [4.55, 1.52, 4.59], [8.85, 0.59, 9.43], [5.05, 9.63, 6.97], [10.65, 0.59, 5.82], [2.0, 9.39, 3.26], [3.07, 1.7, 1.67], [10.46, 8.67, 0.06], [2.89, 7.59, 0.08], [3.81, 6.81, 7.7], [6.59, 5.3, 9.4], [1.98, 4.26, 5.2], [1.79, 5.3, 2.05], [5.03, 3.96, 6.74], [4.88, 4.41, 1.83], [6.34, 8.36, 10.07], [10.3, 7.35, 4.82], [4.69, 6.62, 4.5]], "O": [[9.64, 2.16, 10.54], [4.4, 1.02, 0.47], [0.1, 7.55, 6.99], [3.24, 8.82, 7.5], [5.99, 5.26, 5.41], [3.43, 0.28, 3.21], [1.42, 0.04, 7.06], [8.96, 8.3, 3.54], [9.33, 4.53, 7.24], [3.82, 8.38, 3.89], [9.46, 10.35, 0.49], [8.46, 7.19, 6.11], [3.18, 5.35, 3.62], [1.82, 4.04, 7.34], [6.61, 3.11, 2.47], [9.09, 7.49, 1.0], [6.14, 2.47, 5.43], [4.14, 2.81, 2.98], [1.11, 3.74, 3.46], [1.31, 8.3, 4.67], [5.32, 10.14, 8.91], [4.81, 5.18, 8.38], [7.83, 9.46, 9.32], [5.06, 7.68, 6.3], [8.44, 0.19, 3.19], [3.56, 2.96, 5.66], [0.32, 4.59, 9.53], [4.48, 2.4, 8.09], [5.85, 3.85, 0.09], [0.38, 5.46, 5.54], [0.25, 6.21, 3.1], [6.05, 0.23, 3.94], [5.76, 5.89, 2.82], [4.51, 7.61, 9.55], [8.59, 3.56, 4.92], [8.47, 5.05, 1.74], [9.66, 9.43, 5.84], [1.92, 1.86, 9.24], [2.02, 6.77, 8.55], [9.18, 2.49, 2.5], [1.05, 2.28, 5.74], [3.57, 5.94, 1.08], [8.56, 5.9, 4.04], [6.39, 8.19, 3.84], [9.86, 7.07, 9.26], [7.11, 7.09, 8.51], [7.3, 1.49, 8.3], [4.02, 0.41, 6.16], [0.11, 4.31, 1.29], [2.68, 3.57, 0.96], [7.2, 1.33, 0.06], [8.32, 4.44, 9.95], [6.38, 8.89, 1.3], [6.93, 4.11, 7.51], [3.37, 8.9, 1.5], [1.13, 1.4, 1.32], [1.06, 6.78, 0.63], [10.17, 9.66, 8.74], [0.6, 9.33, 1.84], [7.05, 9.52, 6.59], [3.53, 5.59, 6.06], [8.62, 1.1, 5.53], [9.85, 1.49, 7.8], [6.67, 6.53, 0.29], [0.62, 0.19, 3.91], [1.63, 9.0, 9.93]], "Zr": [[0.4, 5.51, 7.73], [7.6, 1.98, 3.86], [7.88, 9.56, 4.71], [7.63, 7.0, 2.39], [2.42, 1.93, 7.35], [0.84, 2.9, 10.49], [7.88, 3.09, 0.8], [9.84, 4.42, 3.28], [5.1, 9.44, 2.71], [8.39, 2.59, 7.01], [9.75, 5.7, 0.14], [8.75, 8.33, 7.77], [10.19, 0.48, 2.17], [5.52, 1.35, 9.53]]}}, "density": {"method": "The volume that VASP's r²SCAN+rVV10 gave after the learned potential's quench.", "known_error": "It was 4% from the measured density (root mean square) in 45 oxide glasses and dense films.", "g_per_cm3": 7.75}, "thermal_conductivity": {"method": "Calculated by the harmonic theory of Allen and Feldman, in r²SCAN+rVV10 without spin, by our plane-wave PAW DFT code. That relaxed the cell's atoms again at its volume, to 0.003 eV/Å, and found its force constants by perturbation theory, at 500 eV and Γ. They were interpolated to 4×4×4 wavevectors, with the long-ranged forces of the Born charges. A mode's diffusivity sums its couplings to the others by the heat flux, and we gave that sum's delta function a Gaussian's standard deviation of 1.2 meV, which is four spacings of the lower half of the modes. The modes have Bose–Einstein statistics, and the structure is frozen at every temperature. Anharmonicity, the long free paths of sound waves, any electrons' heat and a film's interfaces are left out.", "known_error": "It usually reads low, and it failed its check on films. For about 55 bulk oxide glasses at room temperature, it gave a median 0.8 of the measured value, and 0.65 to 1.1 for eight in ten. About a quarter of those were measured as diffusivities, which we multiplied by our own heat capacities. For 19 oxide and nitride films the median was 0.8 too, but that range was 0.5 to 1.6, and it predicted the changes between one laboratory's films no better than assuming none. In–Zn and In–Ga–Zn oxides read 0.45 to 0.75, and no oxide of Hf or Zr could be checked. Other temperatures are nearly unchecked, and the cold values can be much lower still, as Si₃N₄'s was at 100 K.", "at_300_k_w_per_m_k": 0.891, "along_x_y_and_z_at_300_k_w_per_m_k": [0.891, 0.886, 0.896], "by_temperature_w_per_m_k": {"100 K": 0.424, "150 K": 0.598, "200 K": 0.729, "250 K": 0.823, "300 K": 0.891, "400 K": 0.975, "500 K": 1.02, "600 K": 1.05}}, "dielectric_response": {"method": "Perturbation theory in r²SCAN+rVV10 by our DFT code, on a shifted 2×2×2 mesh, with the ions' part from the harmonic modes at Γ. One soft mode can dominate that part in a cell.", "known_error": "These weren't themselves checked against measurements. In 356 oxide cells both constants were a median 2% above those of a method in VASP, whose static constant erred by about 25% against measured oxides. That one was 1.6 to 1.8 times too high for five of nine films with much La or Zr, and only 0.4 to 0.6 of the four highest measured constants, those of Nb₂O₅, SrTa₂O₆, LaLuO₃ and a bismuth borate.", "electronic_dielectric_constant": 4.51, "static_dielectric_constant": 20.7, "mean_born_charges_e": {"Hf": 5.01, "O": -2.53, "Zr": 5.13}}, "run_times": ["r²SCAN+rVV10 relaxation, perturbation theory with a field and Allen–Feldman sums in our DFT code (99 atoms): 739 s on 16 vCPUs (AMD EPYC)."]}